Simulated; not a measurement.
{"formula": "ScPd6Ge", "space_group": "Amm2", "property": "orbital make-up of the electronic states", "method": {"name": "r²SCAN, with Löwdin's projections of the states", "program": "our DFT code", "known_error": "In our tests on 61 crystals, our DFT code and VASP agreed within 0.05 eV on a centre and 1 point on a share nine times in ten, but another choice of orbitals often changes a share by 10 to 60% of itself, and typically moves a centre by 0.1 eV, or by 0.3 for an early metal's d and 0.7 for a metal's p."}, "notes": ["Our DFT code projects the states on free atoms' orbitals, made orthogonal by Löwdin's method, and our own script averages over energy, so counts and shares are approximate.", "A shell's centre is the mean energy of the middle 80% of its filled states, over all its element's atoms, and its marks are the means around their 10% and 90% points. Its count includes its share of the bonds, so a formally empty shell has one too.", "Energies are from the Fermi level, and states are counted down to −12 eV, or −17 for Sc 3d, Ge 4s and Ge 4p. A shell may have gaps between its marks, so its centre is a mean and needn't be a level. Weight in a distant band can pull a mark far out, and the centre too.", "Densities of states are of both spins, and are converged to about 5%, except beside narrow peaks and in dips. Those at the Fermi level are averaged over about 0.1 eV, so beside a steep edge they take in its tail.", "The rest of the states lies in shells that aren't named, such as most elements' outer s, or in no orbital, as between the atoms. Most metals' empty p shells aren't projected on, so their neighbours' counts and shares take in part of that weight.", "The d shell of Sc is wide enough to take in part of the neighbours' states, so its weight in the filled states and at the Fermi level can be too high."], "values": {"filled_shells": {"Sc 3d": {"electrons_per_atom": 1.7, "centre_eV": -2.98, "lower_mark_eV": -5.0, "upper_mark_eV": -0.7}, "Pd 4d": {"electrons_per_atom": 9.3, "centre_eV": -2.97, "lower_mark_eV": -4.8, "upper_mark_eV": -1.1}, "Ge 4s": {"electrons_per_atom": 1.4, "centre_eV": -9.18, "lower_mark_eV": -10.4, "upper_mark_eV": -2.0}, "Ge 4p": {"electrons_per_atom": 2.7, "centre_eV": -4.27, "lower_mark_eV": -5.9, "upper_mark_eV": -1.0}}, "states_at_the_fermi_level_per_eV_per_atom": 0.4, "mean_states_per_eV_per_atom_in_ranges_from_the_fermi_level": {"−1.5 to 0 eV": 1.0, "−0.3 to 0 eV": 0.44, "0 to 0.3 eV": 0.34, "0 to 1.5 eV": 0.39}, "shares_at_the_fermi_level_percent": {"Pd 4d": 51, "Ge 4p": 13, "Sc 3d": 10, "Ge 4s": 4, "the rest": 23}, "states_at_the_fermi_level_per_eV_per_atom_of_its_element": {"Sc 3d": 0.31, "Pd 4d": 0.27, "Ge 4s": 0.12, "Ge 4p": 0.4}}, "structure": {"cell": {"a": 3.946, "b": 7.567, "c": 8.199}, "sites": [["Sc", "2a", 0, 0, 0], ["Pd", "2a", 0, 0, 0.4634], ["Pd", "2b", 0.5, 0, 0.2255], ["Pd", "4d", 0, 0.2228, 0.7286], ["Pd", "4e", 0.5, 0.2413, 0.9701], ["Ge", "2b", 0.5, 0, 0.6876]], "relaxed_in": "r²SCAN", "starting_structure": "a calculated one from the Alexandria database"}, "ground_state": {"method": "r²SCAN", "program": "our DFT code", "energy_above_hull_meV_per_atom": 86, "magnetic_order": "none"}, "notes_on_the_results": {"notes": ["Within 1.5 eV of the Fermi level the density of states, per eV and atom and averaged over about 0.1 eV, is highest (1.92) at −1.05 eV. Within 1.5 eV of the Fermi level it is lowest (0.23) at +0.60 eV."]}, "run_times": {"this_property": ["Our DFT code, r²SCAN single point with density of states (8 atoms, 441 k-points, 2,448-point k-mesh for the density of states): 40 s on 16 vCPUs (AMD EPYC)."]}}